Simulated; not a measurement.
{"formula": "Nd3Te4", "space_group": "Pmma", "property": "relaxed structure and ground state", "method": {"name": "B3LYP", "program": "our DFT code", "in_general": "The crystal is relaxed with density functional theory in our DFT code, a plane-wave PAW code, using B3LYP, a hybrid functional that was fitted to molecules, with a fifth of exact exchange, with spin. DFT starts from a learned potential's guess (PET-MAD or PET-OMat) where that lies near the starting structure, and from the starting structure too where the guess goes far. A few collinear magnetic orders are tried wherever a moment survives, and the relaxation keeps the starting symmetry unless such an order lowers it. All this is at 0 K, for perfectly ordered crystals, without zero-point energy, spin–orbit coupling, a Hubbard U or long-range dispersion forces. Here r²SCAN relaxes each crystal first and searches its magnetic orders. B3LYP then relaxes it again on a coarser k-mesh, and its energy is corrected to the usual mesh by the change that r²SCAN shows between the two. In HSE06, where we tested it, that leaves an error of about 2 meV per atom in an insulator, and up to 20 in a metal. Where both functionals give a crystal no moments and a gap of over 0.15 eV, and r²SCAN shows that the coarser mesh displaces its structure, that is corrected in the same way.", "caveats": ["Holding 4f in the core can leave false steps in formation energy against La and Lu, which keep it in the valence. We haven't measured them in B3LYP. A frozen 4f shell overstates the lanthanides' contraction. In our r²SCAN tests against measured cells, insulators' volumes were typically 2% too large with Pr or Nd and 1 to 2% too small with Dy to Tm, against 0.5% too large with Y, La or Lu.", "Our PAW files hold the 4f electrons of Nd in the core, as those of a trivalent ion, so its 4f moments and levels are left out unless a method treats that shell by name."]}, "notes": ["Nd is calculated as trivalent, with its 4f electrons held in the core, so their moment and levels are left out. Its PAW file is pslibrary's, regenerated by Quantum ESPRESSO 7.5's atomic code with an added f projector that was set by agreement with VASP.", "Holding 4f in the core can leave false steps in formation energy against La and Lu, which keep it in the valence. We haven't measured them in B3LYP. A frozen 4f shell overstates the lanthanides' contraction. In our r²SCAN tests against measured cells, insulators' volumes were typically 2% too large with Pr or Nd and 1 to 2% too small with Dy to Tm, against 0.5% too large with Y, La or Lu."], "values": {"volume_Å3_per_atom": 38.57, "density_g_per_cm3": 5.8, "formation_energy_eV_per_atom": -1.687, "band_gap_eV": 0.0, "magnetic_order_without_4f_moments": "none"}, "structure": {"cell": {"a": 9.429, "b": 10.533, "c": 10.874}, "sites": [["Nd", "2a", 0, 0, 0], ["Nd", "2d", 0, 0.5, 0.5], ["Nd", "2e", 0.25, 0, 0.4677], ["Nd", "2f", 0.25, 0.5, 0.0308], ["Nd", "4k", 0.25, 0.2505, 0.7528], ["Te", "4i", 0.0369, 0, 0.7032], ["Te", "4j", 0.0376, 0.5, 0.7957], ["Te", "4k", 0.25, 0.2015, 0.0391], ["Te", "4k", 0.25, 0.2977, 0.4647]], "relaxed_in": "B3LYP", "starting_structure": "a measured one from the Crystallography Open Database", "before_relaxation": {"space_group": "I-43d", "cell": {"a": 9.43}, "sites": [["Nd", "12a", 0.375, 0, 0.25], ["Te", "16c", 0.083, 0.083, 0.083]]}}, "measured": ["The calculation began from the structure of COD 1539507 (Inorganic Materials (USSR) 2, 1506, 1966)."], "notes_on_the_results": {"notes": ["Relaxed Nd₃Te₄: space group Pmma, which is within 0.1 Å of space group Imma, 28 atoms in the primitive cell, 38.57 Å³ per atom, 5.80 g/cm³", "The crystal began in space group I-43d with 14 atoms in the primitive cell, and lost some of that symmetry.", "Neighbours: Nd1, Nd2, Nd3 and Nd4 have 6 Te at 3.14 to 3.30 Å [NdTe₆ octahedron, angles 76 to 111°]. Nd5 has 6 Te at 3.16 to 3.36 Å [NdTe₆ octahedron, angles 73 to 106°]. Te1 and Te2 have 5 Nd at 3.24 to 3.36 Å. Te3 and Te4 have 4 Nd at 3.14 to 3.20 Å.", "Formation energy: −1.687 eV per atom, from double hcp Nd (space group P6_3/mmc) and trigonal Te (space group P3_121).", "Magnetism: no moments. Nd's 4f moment is left out, since its 4f electrons are held in the core. r²SCAN puts a state with moments lower, but this is the lowest that B3LYP reached.", "r²SCAN had relaxed the crystal to 31.18 Å³ per atom.", "Band gap (B3LYP): none, as the valence and conduction bands overlap, by at least 0.12 eV."]}, "run_times": {"this_calculation": ["Our DFT code, r²SCAN single point, 11 runs: from 6 s (14 atoms, 2×2×2 k-mesh) to 38 s (14 atoms, 5×5×5 k-mesh, spin-polarised, light settings) on 4 vCPUs, summing to 4.0 min.", "Our DFT code, r²SCAN single point, 5 runs: from 10 s (14 atoms, 5×5×5 k-mesh, spin-polarised, light settings) to 2.6 min (28 atoms, 96 k-points) on 16 vCPUs, summing to 4.3 min.", "Our DFT code, r²SCAN relaxation (14 atoms, 5×5×5 k-mesh, 5 steps): 9 s on 16 vCPUs (AMD EPYC).", "Our DFT code, r²SCAN+U single point, 2 runs (14 atoms, 3×3×3 k-mesh, spin-polarised): 36 to 97 s each on 4 vCPUs (AMD EPYC).", "Our DFT code, r²SCAN+U search for the lowest filling of the orbitals, 2 runs (spin-polarised, light settings): 44 s (28 atoms, 4 k-points) and 4.5 min (14 atoms, 2×2×2 k-mesh) on 4 vCPUs (AMD EPYC).", "Our DFT code, r²SCAN+U single point, 10 runs: from 10 s (14 atoms, 3×3×3 k-mesh, light settings) to 68 s (14 atoms, 108 k-points, spin-polarised) on 4 vCPUs (AMD EPYC), summing to 5.2 min.", "Our DFT code, r²SCAN+U single point, 6 runs (spin-polarised): from 21 s (28 atoms, 16 k-points, light settings) to 70 s (28 atoms, 54 k-points) on 16 vCPUs, summing to 3.6 min.", "Our DFT code, B3LYP single point (14 atoms, 2×2×2 k-mesh): 35 s on 16 vCPUs (AMD EPYC).", "Our DFT code, B3LYP single point, 3 runs (28 atoms, 4 k-points): from 6.4 min to 12 min (spin-polarised) on 32 vCPUs (AMD EPYC), summing to 28 min.", "Our DFT code, B3LYP relaxation, 2 runs: 4.1 min (14 atoms, 2×2×2 k-mesh, 5 steps) and 3.3 h (28 atoms, 4 k-points, spin-polarised, 26 steps) on 16 vCPUs.", "Our DFT code, B3LYP relaxation, 2 runs (28 atoms, 4 k-points, spin-polarised, 4 steps): 29 to 37 min each on 32 vCPUs (AMD EPYC).", "Our DFT code, r²SCAN single point with band energies (28 atoms, 54 k-points, bands at 72 k-points): 4.8 min on 16 vCPUs (AMD EPYC).", "Our DFT code, B3LYP single point with band energies (28 atoms, 4 k-points, bands at 8 k-points): 14 min on 32 vCPUs (AMD EPYC).", "Together these used 117 vCPU-hours."]}}